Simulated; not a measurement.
{"formula": "Si2ON2", "space_group": "Cmc2_1", "property": "point defect", "of": {"defect": "B on Si's site"}, "method": {"name": "r²SCAN supercell at one k-point, searched from several starting structures in PBEsol, corrected for its size, and set against HSE06's band edges, with the energies of the states that are stable or nearly so from a larger supercell of 160 atoms", "program": "VASP 6.6.1, with our DFT code for the band edges and the permittivity, and pydefect 0.10.1 for the correction", "known_error": "Twenty-four acceptors' levels were 0.26 eV from measured ones on average, and mostly too deep, and localised holes were up to 0.8 eV too deep; formation energies were 0.5 eV off for Schottky and Frenkel pairs, nearly all in halides, and a like calculation of neutral oxygen vacancies was 0.8 eV off; those tests had no larger supercell, with which 21 acceptors' error fell from 0.22 to 0.16 eV."}, "notes": ["Charges from +1 to −1 were calculated, in a supercell of 80 atoms whose images lie 10.5 Å apart. There, at one mean-value k-point, away from Γ, VASP relaxed 18 defect structures with PBEsol, and then, with r²SCAN, the best at each charge that the defect held. A relaxation stops, often at its first step in the second functional, once it is predicted to gain under 4 meV more in the first or 8 meV in the second, and that gain is counted. One that runs out of steps may have up to 50 meV left. The size correction (after Kumagai and Oba) uses a static permittivity of 5.3 to 6.4 by axis.", "The remaining notes are on the crystal's structure and ground state.", "The gap in r²SCAN is typically 20 to 30% too narrow, by our tests."], "caution": "Some of these results are doubtful; see the notes after them.", "values": {"host_band_gap_eV": 6.61, "stable_charges": [0, -1], "further_charges_may_be_stable": true, "transition_levels": [{"charges": "0/-1", "above_valence_band_eV": 1.69, "below_conduction_band_eV": 4.92, "kind": "hole localised at the defect"}], "formation_energy_with_fermi_level_at_valence_band_top_eV": {"0": 3.15, "-1": 4.84}, "formation_energy_with_fermi_level_in_mid_gap_eV": 1.54, "growth_for_these_energies": {"favours_the_defect": "most", "chemical_potentials_from_elements_at_0_K_eV": {"B": -1.73, "Si": -1.71}, "in_equilibrium_with": ["N₂ gas at 1000 K and 1 bar", "solid SiO₂ from the Materials Project", "solid BN from the Materials Project"]}, "unpaired_electrons": {"0": 1, "-1": 0}, "capture_of_a_carrier": {"charge_before": 0, "captures": "electron", "zero_phonon_line_eV": 4.92, "relaxation_energy_eV": 0.99, "mean_phonon_energy_meV": 103, "huang_rhys_factor": 9.6, "classical_barrier_to_nonradiative_capture_eV": 3.91, "emission_peak_if_radiative_eV": 3.93, "emission_width_at_300_K_eV": 0.77}}, "structure": {"cell": {"a": 8.885, "b": 5.501, "c": 4.856}, "sites": [["Si", "8b", 0.1768, 0.1506, 0], ["O", "4a", 0, 0.2108, 0.0513], ["N", "8b", 0.2183, 0.1241, 0.6552]], "relaxed_in": "r²SCAN", "starting_structure": "a measured one from the Crystallography Open Database"}, "ground_state": {"method": "r²SCAN", "program": "our DFT code", "energy_above_hull_meV_per_atom": 0, "magnetic_order": "none"}, "notes_on_the_results": {"notes": ["Aligned by the mean electrostatic potential, HSE06's valence-band top lies 0.71 eV below r²SCAN's, and its conduction-band bottom 0.27 eV above r²SCAN's, whose gap is 5.63 eV with the supercell's settings. Unless it is said below, a deep level stays put while those edges move, so its depth changes by that edge's shift.", "With r²SCAN, VASP also relaxed the states that are stable or nearly so in a larger supercell, of 160 atoms whose images lie 13.2 Å apart, and corrected them likewise. That changed their energies by 0.00 eV at 0 with the hole trapped and −0.02 eV at −1. The results include those changes, while the structures, the relaxation that follows a capture and any other state's energy are the first cell's. Counting from the valence-band top, the first cell alone gave (0/−1) at 1.71 eV.", "At the level (0/−1) the hole is localised on a single N (one with 1 B and 2 Si neighbours). Its energy is taken from the orbital that it empties, in the distorted cell with that orbital filled, since r²SCAN would spread it out, and moves with the valence-band top from r²SCAN to HSE06. It isn't known whether the defect can turn positive, since no starting structure put a second hole into the first one's distortion.", "At a charge of −1, it has 1 O at 1.48 Å and 3 N at 1.60 Å, where Si had 1 O at 1.62 Å and 3 N at 1.72 Å. At a charge of 0 the defect has the localised hole. 72% of its orbital is on one N, with 6% on one O nearby. The N's bond to B, of 1.60 Å, lengthens by 0.08 Å, and its 2 bonds to Si, of 1.71 Å, lengthen by 0.09 Å.", "At a charge of 0 the defect can capture an electron from the conduction-band bottom, which frees 4.92 eV. The atoms then move, by 1.1 amu^½ Å in mass-weighted distance, and give 0.99 eV to phonons, so the emission peaks at 3.93 eV. Of that relaxation, 0.30 eV is the correction for the cell's size, mostly for the ions' polarisation beyond it. The motion and its forces are only those within the cell. By the forces that set off that motion, the phonons' mean energy is 103 meV, and so the Huang–Rhys factor is 9.6. That makes the band 0.75 eV wide at half its height in the cold, and 0.77 eV at 300 K. The two states' parabolas cross 3.9 eV up, which is the classical barrier to capture without light. Any error in HSE06's gap passes into these energies. Stiff modes rule the phonons' mean energy, so the Huang–Rhys factor is a lower bound. The electron is taken from its band's edge, though by this method it first traps itself in this crystal, by perhaps 0.17 eV, which would lower the zero-phonon line by as much. In our tests in GaN, this method's emission peaks were 0.15 to 0.9 eV too low.", "These further numbers aren't settled. A state at a charge of +1 isn't counted, since this method can't put a further, loosely held hole on the same footing as the trapped first one. If it is counted, then by r²SCAN's own states, at +1, 0 and −1, without the trapped one, (+1/0) lies 0.45 eV above the valence-band top.", "By this method a hole also traps itself in the perfect crystal, by 0.26 eV, so no more than the rest of its depth binds it to the defect.", "N₂ and O₂ are taken as no richer than at 1000 K and 1 bar, and all else is at 0 K. With the Fermi level less than 1.77 eV below the conduction-band bottom its energy is below zero, so it would form until it had pushed the Fermi level back.", "Only the nearest neighbours are listed, so longer bonds may be left out. HSE06 often makes so wide a gap too narrow, by a few tenths of an eV or, in the widest, by over 2 eV, so levels may lie further from one edge or both than is given, and one just inside the true gap may be missed. The edges' error also passes into the formation energies of charged states, and of those with a shallow or localised carrier.", "The functionals r²SCAN, HSE06 and DD-RSH-CAM agree that this defect can turn negative (an acceptor level), but not on whether it can also turn positive (a donor level): in r²SCAN it is stable at a charge of 0 and −1; in HSE06 and DD-RSH-CAM at +1, 0 and −1. A level counts here however deep it is, and needn't dope the crystal. In r²SCAN a state at a disputed charge isn't counted, so that difference may not be real. Further charges may be stable in each. Of the levels that can be compared, (+1/0) differs most: HSE06 and DD-RSH-CAM put it 3% and 16% of the way up their gaps, and differ by 13% of the gap. These results aren't independent: each hybrid starts from r²SCAN's structures and spins and tries no other charge, and r²SCAN takes HSE06's band edges.", "Across a series of dopants on Si's site in this crystal, r²SCAN, HSE06 and DD-RSH-CAM mostly agree on the trend of the levels that all three give as values. Among 9 dopants, 36 pairs of those levels have the same charges and lie at least 5% of the gap apart in some functional, and all three put 34 of these pairs in the same order. That leaves out any level that one of them doesn't settle, on which they may agree less. On whether a dopant can turn positive, negative, both or neither anywhere in the gap, they agree for 6 of the 7 whose stable charges all three give."]}, "run_times": {"this_property": ["Our DFT code, r²SCAN single point (10 atoms, 72 k-points): 4 s on 4 vCPUs (AMD EPYC).", "Our DFT code, HSE06 single point with band energies (10 atoms, 60 k-points, bands at 2 k-points): 28 s on 16 vCPUs (AMD EPYC).", "Our DFT code, r²SCAN single point with band energies (10 atoms, 180 k-points, bands at 4 k-points): 5 s on 4 vCPUs (AMD EPYC).", "Our DFT code, r²SCAN DFPT Γ-point phonons, permittivity and Born charges with their ground state (10 atoms, 72 k-points, further k-points of its own for the field's response): 14 s on 16 vCPUs (AMD EPYC).", "pydefect, finite-size charge corrections, 26 runs: 1 to 4 s each on 4 vCPUs, summing to 59 s.", "Its runs, timed or not, include those on the perfect crystal, and any on an element, but not those behind its hull of competing phases."]}}